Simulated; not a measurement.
{"property": "segregation of a dopant, solute or vacancy to a planar fault", "host": "Ag", "host_structure": "fcc", "fault": "intrinsic stacking fault on (1 1 1)", "guest": "S on a site of Ag", "series": ["Guests on sites of Ag at the intrinsic stacking fault on (1 1 1) in fcc Ag"], "definition": "A segregation energy is that of the cell with the guest at a site, less that with it at the reference, 13.1 Å from the fault's middle. A negative one means that the fault binds the guest.", "method": "r²SCAN in VASP 6.6.1, with plane waves and PAW, in a fixed periodic cell of 132 sites, in which the faults lie 26 Å apart and the guest 10.1 Å from its images. The learned potential PET-MAD, which knows no charge, relaxed 15 starts, with the guest or its neighbours pushed off each site. r²SCAN relaxed every atom, from each ideal site, with no shake to break a start's symmetry. It took the PAW files Ag and S, and our own optimiser moved the atoms. Any Bader charges are critic2's, on VASP's grid, and any moments are within the PAW spheres. The plane waves had a cutoff of 350 eV, with Gaussian smearing of 0.2 eV, and energies are taken to zero width. It was relaxed on 4×4×1 k-points, and its energy is on 6×6×2. Each final structure was run with and without spin, on the coarser mesh, and the lower state kept. PBEsol and RPBE repeated the main sites as single points on r²SCAN's structures, at 350 and 350 eV. The structures were scaled by 0.987 for PBEsol and 1.026 for RPBE, which brings the pure host to that functional's own volume. There is no spin–orbit coupling, and no vibration or temperature. Neighbours are listed out to 3.54 Å, or to 1.22 times the nearest one's distance if that is more. The clean fault's and the perfect crystal's values are from smaller cells, with their own meshes and cutoffs.", "known_errors": "No segregation energy has been checked directly. The changes that they imply in an intrinsic fault's energy missed their check against four measured alloys of Cu and Ag, with 5 to 10% of solute: all fell, as measured, but the median error was 75% (8 mJ/m²), and the three of Cu fell too far. Wider or longer cells, or denser k-meshes, moved the energies of ten substitutional solutes in nonmagnetic elemental metals by 0.005 eV (5%) on average, and at most by 0.02. Larger cells weren't tried in compounds. A search with three times the starts and no symmetry changed one of 13 cases drawn at random, none of them an interstitial, by over 0.01 eV. That was Ni in TiN, by 0.06, which can leave its site in several directions. A metal's expansion is an estimate, corrected by the finer mesh's stress and a guessed stiffness, and can differ by 0.05 Å from its relaxed structure's. Any checks and tests that are quoted were made in another program, our DFT code, on like cells. On six nonmagnetic solutes in metals, the two programs' segregation energies differed on average by 0.005 eV (6%) in r²SCAN, and 0.006 (9%) in PBEsol and RPBE.", "segregation_energy_on_the_site_nearest_the_fault's_middle_eV": {"r2SCAN": -0.057, "PBEsol": -0.079, "RPBE": -0.033}, "agreement": "The methods agree on the sign. They span 0.046, or 82% of their mean size.", "sites": [{"height_ang": -1.19, "segregation_energy_eV": {"r2SCAN": -0.057, "PBEsol": -0.079, "RPBE": -0.033}, "r2SCAN": {"without_the_guest": {"stacking": "hexagonal", "neighbours_ang": "9 Ag at 2.905, 3 Ag at 2.912"}, "neighbours_ang": "3 Ag at 2.910, 6 Ag at 2.920, 3 Ag at 2.930", "move_off_the_site_ang": 0.02, "bader_charge_e": -0.7, "segregation_on_the_coarser_mesh_eV": -0.032}}, {"height_ang": -3.57, "segregation_energy_eV": {"r2SCAN": -0.03, "PBEsol": -0.04, "RPBE": -0.016}, "r2SCAN": {"without_the_guest": {"stacking": "cubic", "neighbours_ang": "12 Ag at 2.905"}, "neighbours_ang": "9 Ag at 2.917, 3 Ag at 2.923", "move_off_the_site_ang": 0.01, "bader_charge_e": -0.7, "segregation_on_the_coarser_mesh_eV": -0.017}}, {"height_ang": -5.94, "segregation_energy_eV": {"r2SCAN": -0.008}, "r2SCAN": {"without_the_guest": {"stacking": "cubic", "neighbours_ang": "12 Ag at 2.904"}, "neighbours_ang": "12 Ag at 2.916", "move_off_the_site_ang": 0.0, "bader_charge_e": -0.7, "segregation_on_the_coarser_mesh_eV": -0.008}}, {"height_ang": -10.68, "segregation_energy_eV": {"r2SCAN": -0.002}, "r2SCAN": {"without_the_guest": {"stacking": "cubic", "neighbours_ang": "12 Ag at 2.904"}, "neighbours_ang": "12 Ag at 2.916", "move_off_the_site_ang": 0.0, "bader_charge_e": -0.7, "segregation_on_the_coarser_mesh_eV": 0.0}}, {"height_ang": -13.05, "role": "the reference", "stands_at_eV": 0.0, "r2SCAN": {"without_the_guest": {"stacking": "cubic", "neighbours_ang": "12 Ag at 2.904"}, "neighbours_ang": "12 Ag at 2.916", "move_off_the_site_ang": 0.0, "bader_charge_e": -0.7}}], "change_in_the_fault's_energy_for_each_percent_of_those_sites_mJ_per_m2": {"about": "It's an estimate for dilute guests spread at random, with no segregation. One part sums the energies on the 6 atomic planes of Ag nearest the fault, and is uncertain by about 0.7, from the reference alone. The other is from the clean fault's energies in our DFT code under biaxial strains of ±2%, as each per cent changes the lattice by +0.033%, taken as alike along all axes.", "r2SCAN": -4.1, "its_parts": {"from_the_sites": -4.2, "from_the_lattice": 0.1}}, "relaxation_volume_at_the_reference_from_the_cell's_pressure_r2SCAN_ang3": 1.7, "clean_fault_r2SCAN": {"energy_mJ_per_m2": 19.3, "expansion_along_the_normal_ang": 0.02, "volume_for_each_site_ang3": 17.33}, "perfect_crystal_r2SCAN": {"space_group": "Fm-3m (225)", "unstrained_cell_to_which_the_indices_refer": {"a_ang": 4.106, "b_ang": 4.106, "c_ang": 4.106, "alpha": 90.0, "beta": 90.0, "gamma": 90.0}, "bulk_modulus_at_fixed_shape_and_sites_GPa": 103}, "structures_r2SCAN": {"about": "The atoms are those nearest the guest, in Å from it, with z along the fault's normal.", "cell_ang": [[8.711, -5.029, 0.0], [0.0, 10.058, 0.0], [0.0, 0.0, 26.105]], "at_a_height_of_-1.19_ang": ["S 0.000 0.000 0.000", "Ag 1.458 0.842 2.374", "Ag 0.000 -1.683 2.374", "Ag -1.458 0.842 2.374", "Ag 1.462 2.527 -0.016", "Ag 2.920 0.002 -0.016", "Ag -1.458 -2.530 -0.016", "Ag 1.458 -2.530 -0.016", "Ag -2.920 0.002 -0.016", "Ag -1.462 2.527 -0.016", "Ag 1.456 0.841 -2.400", "Ag 0.000 -1.681 -2.400", "Ag -1.456 0.841 -2.400", "Ag -2.913 -1.682 2.370", "Ag 2.913 -1.682 2.370", "Ag 0.000 3.364 2.370", "Ag -2.914 -1.682 -2.398", "Ag 2.914 -1.682 -2.398", "Ag 0.000 3.364 -2.398", "Ag 0.000 0.000 4.736", "Ag 2.898 3.351 2.366", "Ag 4.352 0.834 2.366", "Ag -1.453 -4.186 2.366", "Ag 1.453 -4.186 2.366", "Ag -4.352 0.834 2.366", "Ag -2.898 3.351 2.366", "Ag -4.353 -2.513 -0.017", "Ag 0.000 5.027 -0.017", "Ag 4.353 -2.513 -0.017", "Ag 2.895 3.350 -2.397"], "at_the_reference": ["S 0.000 0.000 0.000", "Ag 1.457 2.524 0.000", "Ag 2.914 0.000 0.000", "Ag -1.457 -2.524 0.000", "Ag 1.457 -2.524 0.000", "Ag -2.914 0.000 0.000", "Ag -1.457 2.524 0.000", "Ag 1.457 0.841 -2.383", "Ag -1.457 -0.841 2.383", "Ag 1.457 -0.841 2.383", "Ag 0.000 -1.682 -2.383", "Ag 0.000 1.682 2.383", "Ag -1.457 0.841 -2.383", "Ag 2.912 1.681 2.380", "Ag -2.912 -1.681 -2.380", "Ag 0.000 -3.362 2.380", "Ag 2.912 -1.681 -2.380", "Ag -2.912 1.681 2.380", "Ag 0.000 3.362 -2.380", "Ag -4.351 -0.834 2.374", "Ag 2.898 3.351 -2.374", "Ag -2.898 -3.351 2.374", "Ag 4.351 0.834 -2.374", "Ag -1.453 -4.185 -2.374", "Ag 2.898 -3.351 2.374", "Ag 1.453 -4.185 -2.374", "Ag 4.351 -0.834 2.374", "Ag -4.351 0.834 -2.374", "Ag -1.453 4.185 2.374", "Ag -2.898 3.351 -2.374"]}, "run_times": ["r²SCAN relaxation of the perfect crystal, in VASP (1 atoms): 360 s on 16 vCPUs (AMD EPYC).", "r²SCAN relaxation of a fault, with single points of it and of the perfect crystal, in VASP (11 atoms): 1,872 s on 32 vCPUs (AMD EPYC).", "a search of a guest's sites and forms on the learned potential PET-MAD (132 atoms): 38 s on 16 vCPUs (Intel Xeon).", "r²SCAN runs of the wide cell without a guest, in VASP, 2 runs (132 atoms): 5,075 to 11,358 s each on 32 vCPUs (AMD EPYC, Intel Xeon).", "r²SCAN relaxation and single point of a guest at one site, in VASP, 5 runs (132 atoms): 3,559 to 7,317 s each on 32 vCPUs (AMD EPYC).", "PBEsol search for the perfect crystal's volume, in VASP (1 atoms): 79 s on 16 vCPUs (AMD EPYC).", "PBEsol single points on r²SCAN's structures, in VASP, 3 runs (132 atoms): 2,013 to 2,964 s each on 32 vCPUs (AMD EPYC).", "RPBE search for the perfect crystal's volume, in VASP (1 atoms): 108 s on 16 vCPUs (AMD EPYC).", "RPBE single points on r²SCAN's structures, in VASP, 3 runs (132 atoms): 3,590 to 4,374 s each on 32 vCPUs (AMD EPYC)."]}